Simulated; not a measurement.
{"formula": "LiBeSb", "space_group": "P6_3mc", "property": "elastic stiffness", "method": {"name": "r²SCAN, from the stresses under strains of about 1% with the atoms relaxed, at 0 K", "program": "dft", "known_error": "In our tests of r²SCAN on semiconductors and insulators without moments, the bulk modulus was typically 6% from the measured one (167 crystals), and the shear modulus 4%, mostly too high (57)."}, "notes": ["The constants are the independent ones, in Voigt's notation, with x along a and y in the plane of a and b.", "The first three moduli are a polycrystal's, as Hill's means of Reuss's and Voigt's bounds, and they give the sound speeds and the Debye temperature. The hydrostatic bulk modulus is a single crystal's, in the limit of zero pressure. The minimum conductivity is Cahill's estimate of what vibrations alone would carry in the same solid fully disordered, at high temperature, and isn't the crystal's.", "An elastically stable crystal can still have unstable vibrations.", "The values leave out spin–orbit coupling.", "The remaining notes are on the crystal's structure and ground state.", "A real form can lie above another if it is made at high pressure or temperature. DFT can also misrank two forms, as r²SCAN puts rutile above anatase, and hcp Co above bcc.", "With spin–orbit coupling a gap in r²SCAN is usually too narrow, so it needn't be nearer the real one than the gap without."], "caution": "The crystal's structure or ground state is in some doubt; see the notes after the results.", "structure": {"cell": {"a": 4.162, "c": 6.768}, "sites": [["Li", "2a", 0, 0, 0], ["Be", "2b", "1/3", "2/3", 0.1484], ["Sb", "2b", "1/3", "2/3", 0.7649]], "relaxed_in": "r²SCAN", "starting_structure": "a measured one from the Crystallography Open Database"}, "values": {"bulk_modulus_GPa": 58.2, "shear_modulus_GPa": 50.6, "young_modulus_GPa": 118, "poisson_ratio": 0.16, "elastically_stable": true, "elastic_constants_GPa": {"C11": 133, "C12": 30.7, "C13": 17.8, "C33": 127, "C44": 47.0}, "density_g_per_cm3": 4.5, "hydrostatic_bulk_modulus_GPa": 58.1, "bulk_modulus_bounds_GPa": [58.1, 58.3], "shear_modulus_bounds_GPa": [50.4, 50.8], "universal_anisotropy_index": 0.04, "bulk_over_shear_modulus": 1.15, "young_moduli_along_x_y_z_GPa": [124, 124, 123], "linear_compressibilities_along_x_y_z_per_TPa": [5.42, 5.42, 6.36], "longitudinal_sound_speed_km_per_s": 5.28, "transverse_sound_speed_km_per_s": 3.35, "mean_sound_speed_km_per_s": 3.69, "debye_temperature_K": 427, "minimum_lattice_thermal_conductivity_W_per_m_K": 1.0}, "ground_state": {"method": "r²SCAN", "program": "dft", "energy_above_hull_meV_per_atom": 15, "magnetic_order": "none"}, "notes_on_the_results": {"notes": ["The remaining notes are on the crystal's structure and ground state.", "The crystal lies 15 meV per atom above another structure of this formula, one from the Materials Project in space group F-43m.", "Without spin–orbit coupling, a narrow gap in r²SCAN of a compound of Sb, Te, Hg or Tl can be too wide as well as too narrow."]}, "run_times": {"this_property": ["r²SCAN relaxation in a fixed cell for the elastic constants, 3 runs (6 atoms, 245 k-points): from 7 s (2 steps) to 23 s (4 steps) on 4 vCPUs (AMD EPYC), summing to 39 s.", "r²SCAN relaxation in a fixed cell for the elastic constants (6 atoms, 245 k-points, 4 steps): 8 s on 16 vCPUs (AMD EPYC).", "Together these used 4.7 vCPU-minutes."]}}